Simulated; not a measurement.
{"formula": "Cu2Ag3Au3", "space_group": "Immm", "property": "relaxed structure and formation energy", "method": {"name": "r²SCAN", "program": "dft", "known_error": "On alloys and other crystals with few anions or none in our tests, it missed measured formation enthalpies by 0.05 eV per atom and volumes by 1.5% on average. Its competing phases and elements may have used any of our builds. Put on one zero, their energies agreed within 0.13 meV per atom in nine of ten, but about one magnetic run in fifty ended in another state."}, "notes": ["A learned potential took the relaxation's first steps, and DFT finished it. No distortion of lower symmetry was looked for, except any that an order of spins or orbitals brings, so the crystal may be unstable against one.", "The values with spin–orbit coupling rest on a further run, with no atom moved. All the others leave it out.", "The hull is built from a list of measured and predicted phases of these elements, in the same method. Most of those were relaxed by a learned potential and then loosely by DFT, which in a few left the potential's cell as it was.", "In our tests the cohesive energies of 22 transition metals missed by 0.4 eV per atom on average, and a compound carries its elements' errors in proportion.", "The states at the Fermi level are averaged over about 0.1 eV.", "A label such as Ag1 counts that element's sites, in the structure's order.", "The formation energy is relative to fcc Cu, fcc Ag and fcc Au.", "Our list of phases has no other structure of this formula, so none was compared."], "values": {"formation_energy_eV_per_atom": -0.036, "energy_above_hull_meV_per_atom": 27, "cohesive_energy_eV_per_atom": 3.37, "band_gap_eV": 0.0, "states_at_fermi_level_per_eV_per_atom": 0.27, "unenhanced_sommerfeld_coefficient_mJ_per_K2_per_mol_of_atoms": 0.63, "density_g_per_cm3": 13.58, "volume_Å3_per_atom": 15.92, "magnetic_order": "none", "formation_energy_with_spin_orbit_eV_per_atom": -0.038, "band_gap_with_spin_orbit_eV": 0.0, "states_at_fermi_level_with_spin_orbit_per_eV_per_atom": 0.27, "dimensions_of_bonding": 3, "is_polar": false, "nearest_neighbours_Å": {"Cu–Au": 2.65, "Cu–Ag": 2.69, "Ag–Ag": 2.89, "Ag–Au": 2.9}, "neighbours": {"Cu": "4 Au (2 at 2.65 and 2 at 2.67 Å), 4 Ag at 2.69 Å and 4 Cu at 2.90 Å [cuboctahedron]", "Ag1": "4 Ag at 2.89 Å and 8 Au (4 at 2.90 and 4 at 2.94 Å) [cuboctahedron]", "Ag2": "4 Cu at 2.69 Å, 2 Ag at 2.89 Å and 6 Au at 2.90 Å [cuboctahedron]", "Au1": "8 Ag at 2.90 Å and 4 Au at 2.93 Å [cuboctahedron]", "Au2": "4 Cu (2 at 2.65 and 2 at 2.67 Å), 6 Ag (4 at 2.90 and 2 at 2.94 Å) and 2 Au at 2.93 Å [cuboctahedron]"}, "lowest_mixture_of_other_formulas": [{"formula": "Ag4Au3", "space_group": "Immm", "share_of_atoms": 0.583, "formation_energy_eV_per_atom": -0.074, "structure_is_from": "Alexandria"}, {"formula": "Cu3Au", "space_group": "Pm-3m", "share_of_atoms": 0.333, "formation_energy_eV_per_atom": -0.041, "structure_is_from": "the Materials Project"}, {"formula": "AgAu", "space_group": "P4/mmm", "share_of_atoms": 0.083, "formation_energy_eV_per_atom": -0.079, "structure_is_by_analogy": true}], "energy_above_that_mixture_meV_per_atom": 27}, "structure": {"cell": {"a": 4.112, "b": 4.081, "c": 15.181}, "sites": [["Cu", "4i", 0, 0, 0.2502], ["Ag", "2a", 0, 0, 0], ["Ag", "4j", 0.5, 0, 0.3648], ["Au", "2c", 0.5, 0.5, 0], ["Au", "4j", 0.5, 0, 0.1385]], "relaxed_in": "r²SCAN", "before_relaxation": {"source": "a calculated one from the Alexandria database", "space_group": "Immm", "cell": {"a": 4.144, "b": 4.152, "c": 15.396}, "sites": [["Cu", "4i", 0, 0, 0.2501], ["Ag", "2a", 0, 0, 0], ["Ag", "4j", 0.5, 0, 0.3651], ["Au", "2c", 0.5, 0.5, 0], ["Au", "4j", 0.5, 0, 0.1383]]}}, "notes_on_the_results": {"notes": ["No lower state came from starting with parallel spins."]}, "run_times": {"relaxation_and_ground_state": ["The learned potential PET-MAD, first guess at the structure, which DFT may not use (8 atoms): 14 s on 4 vCPUs (AMD EPYC).", "r²SCAN single point, 5 runs (8 atoms): from 10 s (64 k-points, spin-polarised) to 24 s (768 k-points) on 4 vCPUs (AMD EPYC), summing to 77 s.", "r²SCAN relaxation, 2 runs (8 atoms): 10 s (320 k-points, 7 steps) and 15 s (768 k-points, 6 steps) on 16 vCPUs (AMD EPYC).", "r²SCAN single point with band energies (8 atoms, 392 k-points, bands at 296 k-points): 22 s on 16 vCPUs (AMD EPYC).", "r²SCAN single point with density of states (8 atoms, 147 k-points, 1,176-point k-mesh for the density of states): 25 s on 4 vCPUs (AMD EPYC).", "r²SCAN+SOC single point with density of states (8 atoms, 147 k-points, 1,176-point k-mesh for the density of states): 36 s on 16 vCPUs (AMD EPYC).", "Together these used 30 vCPU-minutes."]}}